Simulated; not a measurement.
{"formula": "Sr2P2S6", "space_group": "P2_1/c", "property": "point defect", "of": {"defect": "N on S's site", "site": ["S", "4e", 0.0894, 0.2025, 0.9415]}, "method": {"name": "HSE06 supercell at one k-point, with the atoms held where r²SCAN left them after a search in PBEsol, and corrected for its size", "program": "VASP 6.6.1, with our DFT code for the band gap and the permittivities, and pydefect 0.10.1 for the correction", "known_error": "Only two deep acceptors' levels were checked, which were 0.06 and 0.13 eV deeper than measured."}, "notes": ["Charges from +1 to −1 were calculated, in a supercell of 60 atoms whose images lie 10.2 Å apart. There, at one mean-value k-point, away from Γ, VASP relaxed twelve defect structures with PBEsol, and then, with r²SCAN, the best at each charge that the defect held. A relaxation stops, often at its first step in the second functional, once it is predicted to gain under 4 meV more in the first or 8 meV in the second, and that gain is counted. One that runs out of steps may have up to 50 meV left. The size correction (after Kumagai and Oba) uses a static permittivity of 7.9 to 8.9 by axis. Of three sites it is on the one that is lowest at a charge of −1, by 0.08 and 0.12 eV in PBEsol. Its other charges were started only there, and on another site its levels may differ.", "Only the nearest neighbours are listed, so longer bonds may be left out.", "The remaining notes are on the crystal's structure and ground state.", "The gap in r²SCAN is typically 20 to 30% too narrow, by our tests."], "caution": "Some of these results are doubtful; see the notes after them.", "values": {"host_band_gap_eV": 4.27, "stable_charges": [1, 0, -1], "transition_levels": [{"charges": "+1/0", "above_valence_band_eV": 0.79, "below_conduction_band_eV": 3.48}, {"charges": "0/-1", "above_valence_band_eV": 1.23, "below_conduction_band_eV": 3.04}]}, "structure": {"cell": {"a": 6.717, "b": 7.632, "c": 11.436, "beta": 124.27}, "sites": [["Sr", "4e", 0.2092, 0.1132, 0.2493], ["P", "4e", 0.1285, 0.6071, 0.0655], ["S", "4e", 0.0894, 0.2025, 0.9415], ["S", "4e", 0.2794, 0.688, 0.9633], ["S", "4e", 0.3602, 0.5037, 0.2589]], "relaxed_in": "r²SCAN", "starting_structure": "a calculated one from the Materials Project"}, "ground_state": {"method": "r²SCAN", "program": "our DFT code", "energy_above_hull_meV_per_atom": 0, "magnetic_order": "none"}, "notes_on_the_results": {"notes": ["VASP then ran HSE06 on three of the defect's structures and on the perfect cell, with the atoms held. Those are the states that were stable in r²SCAN or might become so, and the hybrid hasn't tested any other charge. The valence-band top is the perfect cell's highest level, moved by r²SCAN's step from its k-point to the true top, and the gap of 4.3 eV is HSE06's by our DFT code.", "As the Fermi level rises through the gap, the defect's charge goes from +1 to 0, then −1. (+1/0) lies 0.79 eV above the valence-band top and 3.48 eV below the conduction-band bottom. (0/−1) lies 1.23 eV above the valence-band top and 3.04 eV below the conduction-band bottom.", "Counting from the valence-band top, the study from r²SCAN's energies, in the same gap, has (+1/0) at 0.65 eV; (0/−1) at 1.27 eV.", "At a charge of −1, it has 1 P at 1.57 Å, where S had 1 P at 2.03 Å, and lies 0.3 Å off the site. At a charge of 0, with one unpaired electron and 72% of the atoms' spin on one N, it has 1 P at 1.60 Å, where S had 1 P at 2.03 Å, and lies 0.7 Å off the site. At a charge of +1, it has 1 P at 1.64 Å and 1 S at 1.87 Å, where S had 1 P at 2.03 Å, and lies 1.2 Å off the site.", "HSE06 often makes so wide a gap too narrow, by a few tenths of an eV or, in the widest, by over 2 eV, so levels may lie further from one edge or both than is given, and one just inside the true gap may be missed."]}, "run_times": {"this_property": ["Our DFT code, r²SCAN single point (20 atoms, 24 k-points): 18 s on 4 vCPUs (Intel Xeon Platinum 8259CL).", "Our DFT code, HSE06 single point with band energies (20 atoms, 12 k-points, bands at 1 k-point): 78 s on 16 vCPUs (AMD EPYC).", "Our DFT code, r²SCAN single point with band energies (20 atoms, 36 k-points, bands at 4 k-points): 17 s on 4 vCPUs (AMD EPYC).", "Our DFT code, r²SCAN DFPT Γ-point phonons, permittivity and Born charges with their ground state (20 atoms, 24 k-points, further k-points of its own for the field's response): 48 s on 16 vCPUs (AMD EPYC).", "pydefect, finite-size charge corrections, 13 runs: 2 to 3 s each on 4 vCPUs (AMD EPYC), summing to 38 s.", "Its runs, timed or not, include those on the perfect crystal, and the semilocal search for the defect's structures."]}}